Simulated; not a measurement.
{"formula": "Zn3InGa2", "space_group": "C2/m", "property": "optical response and colour of a metal", "method": {"name": "r²SCAN", "program": "dft", "known_error": "In our tests on 21 metals, its reflectance near 633 nm missed the measured one by 4 percentage points in the median, but by 19 to 28 in copper, TiN and AuAl₂, and in an earlier test by 38 in VN."}, "notes": ["The spectrum is that of independent particles, without local fields or spin–orbit coupling. The free electrons' damping isn't calculated, but taken as 0.1 eV. The transitions between bands are smeared by 0.1 eV, and their lifetimes, which would smooth peaks and dips, are left out.", "A reflectance is a flat surface's at normal incidence, and the colour is that of its mirror reflection in daylight. They and ε are means over polarisations. The film is free-standing and has that mean ε, and the sunlight is AM1.5G. The sphere is far smaller than the wavelength, and a value for a range is a mean over photon energy.", "The lowest plasmon is taken as the first energy at which ε₁ rises through zero with an ε₂ under 2, or under 5 if that zero is sharp. The strongest peak of energy loss can lie far higher. Over 8 eV ε₁ often grazes zero, so the plasmon can be many eV wide, and another zero could have counted. Its energy hasn't been tested against measurement."], "structure": {"cell": {"a": 14.935, "b": 4.081, "c": 8.193, "beta": 119.17}, "sites": [["Zn", "4i", 0.0194, 0, 0.3665], ["Zn", "4i", 0.3113, 0, 0.0773], ["Zn", "4i", 0.3203, 0, 0.539], ["In", "4i", 0.1435, 0, 0.1573], ["Ga", "4i", 0.1795, 0, 0.6929], ["Ga", "4i", 0.4967, 0, 0.1557]], "relaxed_in": "r²SCAN", "starting_structure": "a calculated one from the Alexandria database"}, "values": {"unscreened_plasma_energy_of_free_electrons_eV": 7.49, "least_unscreened_plasma_energy_over_polarisations_eV": 6.54, "polarisation_of_plasmon_and_onset": "in the direction in which the crystal conducts best", "lowest_plasmon_eV": 12.52, "interband_onset_eV": null, "reflectance_percent": {"450 nm": 84, "550 nm": 83, "633 nm": 82, "650 nm": 82}, "permittivity_at_633_nm": {"ε1": -38, "ε2": 32}, "interband_ε2": {"0.5 eV": 174, "0.75 eV": 111, "1 eV": 75, "1.25 eV": 60, "1.5 eV": 47, "2 eV": 29, "3 eV": 9.3, "5 eV": 1.8}, "plasmonic_quality_−ε1/ε2_at_633_nm": 1.2, "colour_CIELAB": {"L*": 93, "a*": 0, "b*": -1, "C*": 1}, "sunlight_absorbed_by_an_opaque_piece_percent": 16, "daylight_through_a_10_nm_film_percent": 10, "width_of_hyperbolic_range_eV": 0.0, "absorption_of_a_small_sphere_in_water_um2_per_um3": {"400 to 700 nm": 5.0, "700 to 1350 nm": 1.6}, "mean_interband_ε2_from_800_to_2500_nm": 87}, "ground_state": {"method": "r²SCAN", "program": "dft", "energy_above_hull_meV_per_atom": 101, "magnetic_order": "none"}, "notes_on_the_results": {"notes": ["The free electrons' plasma energy is 7.49 eV (8.0 at 6° from a, 7.9 along b and 6.5 nearly perpendicular to the ab plane). The plasmon is given for light polarised in the direction in which the crystal conducts best. With the transitions between bands, the lowest plasmon lies at 12.52 eV, where that polarisation's ε₁ rises through zero and ε₂, with the free electrons' part, is 0.37.", "For light polarised in the direction in which the crystal conducts best, the ε₂ of the transitions between bands is already over 1 at 0.3 eV, the lowest energy that is looked at, so no onset is given. A clear window, in which it stays under 1 just above the plasmon, is looked for only where the plasmon lies under 5 eV.", "At 633 nm, depending on the polarisation, the reflectance runs from 78 to 87%, a contrast of 9 points.", "The absorption of a small sphere of it in water has no strong, clear peak between 0.5 and 5 eV, but rises to 58 μm² per μm³ by 5 eV. The sphere's plasmon needs ε₁ near −3.5 and a small ε₂."]}, "run_times": {"this_property": ["r²SCAN single point with independent-particle optics (12 atoms, 288 k-points, 142 bands, k·p interpolation between the k-points): 63 s on 16 vCPUs (AMD EPYC)."]}}